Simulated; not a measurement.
{"formula": "Ca3MgO4", "space_group": "P4/mmm", "property": "band gap under pressure", "method": {"name": "r²SCAN, from cells of slightly less and more volume with the shape and atoms relaxed, at 0 K", "program": "dft", "known_error": "In our tests of r²SCAN on nine mostly stiff crystals without moments, the gap's dE/d ln V was on average 1.0 eV from the measured one and its dE/dP 7 meV per GPa, though a soft crystal's error per GPa can be many times that."}, "notes": ["The remaining notes are on the crystal's structure and ground state.", "The gap in r²SCAN is typically 20 to 30% too narrow, by our tests."], "caution": "Some of these results are doubtful; see the notes after them.", "structure": {"cell": {"a": 3.323, "c": 9.293}, "sites": [["Ca", "1a", 0, 0, 0], ["Ca", "2h", 0.5, 0.5, 0.2602], ["Mg", "1b", 0, 0, 0.5], ["O", "1c", 0.5, 0.5, 0], ["O", "1d", 0.5, 0.5, 0.5], ["O", "2g", 0, 0, 0.2668]], "relaxed_in": "r²SCAN", "starting_structure": "a calculated one from the Alexandria database"}, "values": {"gap_slope_with_pressure_meV_per_GPa": -5.6, "gap_slope_with_log_volume_eV": 0.69, "least_direct_gap_slope_with_log_volume_eV": 0.69, "hydrostatic_bulk_modulus_GPa": 122}, "ground_state": {"method": "r²SCAN", "program": "dft", "energy_above_hull_meV_per_atom": 90, "band_gap_eV": 4.39, "magnetic_order": "none"}, "notes_on_the_results": {"notes": ["With 2% less and more volume (steps of 0.02 in ln V), and the shape and atoms relaxed, the pressure changes by +2.55 and −2.34 GPa, which is a bulk modulus of 122 GPa. Each 1% of volume changes a by 0.34% and c by 0.33%.", "The r²SCAN gap changes by −15 meV when squeezed and by +12 meV when stretched, so dE/d ln V is 0.69 eV and dE/dP is −5.6 meV per GPa.", "The gap stays direct, so the least direct gap has nearly the same slope.", "A slope of under 1 eV in the volume is within the method's error, so even its sign is unsure."]}, "run_times": {"this_property": ["r²SCAN relaxation in a fixed cell, 5 runs (8 atoms, 384 k-points): from 9 s (1 step) to 17 s (4 steps) on 4 vCPUs (AMD EPYC), summing to 57 s.", "r²SCAN single point with band energies, 3 runs (8 atoms, 100 k-points): from 7 s (bands at 42 k-points) to 8 s (bands at 64 k-points) on 4 vCPUs (AMD EPYC), summing to 22 s.", "Together these used 5.3 vCPU-minutes."]}}